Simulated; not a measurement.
{"material": "Cu(001) on LaScO₃(010) (orthorhombic perovskite structure)", "family": "metal films on oxides and halides", "design": {"metal": "Cu(001)", "substrate": "LaScO3(010)"}, "interface": "Cu(001) on LaScO₃(010) (orthorhombic perovskite structure)", "metal_structure": "fcc", "model": "A clean film on a clean face, at 0 K. It is strained to a common cell with at least six of its atoms to a layer, and never to a smaller one or a multiple of that, even where the two lattices match, so it usually meets the face at many different sites. The work of adhesion is the work to part them, or twice the metal's surface energy if that is less. The contact angle follows from it by the Young–Dupré equation.", "method": "r²SCAN+rVV10 with PAW at 450 eV, in the DFT code. The learned potential PET-MAD searched for the face's reconstruction and the film's placing, and DFT relaxed the lowest that it found, with the ceramic's lower half held and the film's outer layers rigid. There is no dipole correction. The ceramic's surface energy is that of the lowest reconstruction that PET-MAD found in short searches of the face's smallest cell and of larger ones, by r²SCAN+rVV10, with its own PAW datasets and a smooth cutoff centred on 540 eV. It was relaxed on the slab's top, and the underside's share was taken off, so that the value is for a slab with it on both faces. A longer search might lower it. Each material's crystal, the ceramic's surface energy, the metal's and an insulator's band edges were calculated once beforehand, and aren't among this design's timed runs. The crystals and edges are from the DFT code, and a surface energy whose method isn't given above is from the DFT code.", "check_against_measurements": {"summary": "The work of adhesion was compared with published wetting, mostly read at second hand (Harding 1970, Ogino 1973, Li 1992, Gladkikh 2015, and others). Nearly all is of liquid drops, whose works were divided by 0.78, the median ratio of the liquids' measured tensions to the calculated surface energies. On 46 pairs, changes were 0.73 J/m² off, against 0.84 for predicting none, but changes of substrate alone were no better than predicting none, and Fe, Co and Ni on silica came out about 1 J/m² too low. So the least change is supported only for a change of metal. A single contact angle, fitted to all pairs, does better, at 0.60. Pairs that reacted in the laboratory were left out, though some are allowed here, such as Ti on MgO. The angle was not scored, and the height and the barrier are unchecked. Three pairs that were found later, on Y₂O₃ and BaTiO₃, were missed by 0.4 to 0.6 J/m², and leave those figures nearly as they are. Only 16 of the listed crystals were compared, so the rest are unchecked, as are films of Sb, Bi and compounds.", "properties": {"work of adhesion": {"bar": "missed, with an error in a change of 0.73 J/m² where at most 0.45 was allowed, and 73% of signs right where 80% were needed", "least_change_taken_as_resolved": "0.8 J/m²"}}, "failed": {"a work of adhesion's change between two substrates": "an error in a change of 0.68 J/m², against a bar of 0.45 and 0.60 for predicting no change"}}, "warnings": ["This face is polar, so half of its outermost plane was moved to the slab's other side. A real one may be compensated otherwise."], "caution": "Some of these results are doubtful; see the notes after them.", "work_of_adhesion_J_per_m2": null, "work_to_part_J_per_m2": null, "work_to_part_before_sides_relax_J_per_m2": null, "work_to_part_by_PET_MAD_J_per_m2": null, "given_back_as_sides_relax_J_per_m2": null, "contact_angle_degrees": null, "metal_surface_energy_J_per_m2": 2.02, "ceramic_surface_energy_mean_of_both_faces_J_per_m2": 1.75, "first_layer_above_highest_ceramic_atom_angstrom": 1.78, "first_layer_to_nearest_ceramic_atom": {"Cu–Sc": {"least_angstrom": 2.47, "mean_angstrom": 2.98, "film_atoms": 21, "film_atoms_near_the_least": 11, "near_means_within_angstrom": 0.35}, "Cu–O": {"least_angstrom": 1.96, "mean_angstrom": 2.71, "film_atoms": 21, "film_atoms_near_the_least": 9, "near_means_within_angstrom": 0.35}, "Cu–La": {"least_angstrom": 3.62, "mean_angstrom": 4.03, "film_atoms": 21, "film_atoms_near_the_least": 9, "near_means_within_angstrom": 0.35}}, "in_the_top_angstrom_of_a_cell_of_the_bare_face": "1 Sc and 2 O, for the reconstruction under the film", "area_angstrom2": 130.9, "film_principal_strains": [0.0428, -0.0574], "angle_as_laid_between_film_shortest_in_plane_bond_and_face_shortest_repeat_degrees": 27.0, "k_mesh": [5, 1, 1], "electron_barrier_with_HSE06_edges_eV": null, "ceramic_HSE06_gap_on_its_mesh_eV": 5.86, "barrier_range_over_the_middle_atoms_eV": null, "barrier_definition": "The bulk's HSE06 conduction edge, lined up on the electrostatic potential at the slab's middle atoms, less the slab's r²SCAN+rVV10 Fermi level. The range is the span of those atoms' line-ups. That span is between single sites of a thin, relaxed slab, and isn't the mean's error. In 173 test designs the innermost atoms alone moved the mean by at most about 0.25 eV.", "bulk_HSE06_and_r2SCAN_edges_seconds_on_16_CPUs": 309, "crystals": ["LaScO₃ is indexed in Pnma, with a = 5.776 Å, b = 8.071 Å, c = 5.665 Å, as DFT relaxed it. It started from the Crystallography Open Database's entry 1532823, which PET-MAD relaxed first."], "structure_relaxed_by_PET_MAD": {"cell_angstrom": [[5.665, 0.0, 0.0], [0.0, 23.103, 0.0], [0.0, 0.0, 34.309]], "elements": ["Sc", "Sc", "Sc", "Sc", "O", "O", "O", "O", "O", "O", "O", "O", "La", "La", "La", "La", "La", "La", "La", "La", "O", "O", "O", "O", "O", "O", "O", "O", "O", "O", "O", "O", "O", "O", "O", "O", "Sc", "Sc", "Sc", "Sc", "Sc", "Sc", "Sc", "Sc", "O", "O", "O", "O", "O", "O", "O", "O", "La", "La", "La", "La", "La", "La", "La", "La", "O", "O", "O", "O", "O", "O", "O", "O", "O", "O", "O", "O", "O", "O", "O", "O", "Sc", "Sc", "Sc", "Sc", "Sc", "Sc", "Sc", "Sc", "O", "O", "O", "O", "O", "O", "O", "O", "La", "La", "La", "La", "La", "La", "La", "La", "O", "O", "O", "O", "O", "O", "O", "O", "O", "O", "O", "O", "O", "O", "O", "O", "Sc", "Sc", "Sc", "Sc", "Sc", "Sc", "Sc", "Sc", "O", "O", "O", "O", "O", "O", "O", "O", "La", "La", "La", "La", "La", "La", "La", "La", "O", "O", "O", "O", "O", "O", "O", "O", "O", "O", "O", "O", "O", "O", "O", "O", "Sc", "Sc", "Sc", "Sc", "Cu", "Cu", "Cu", "Cu", "Cu", "Cu", "Cu", "Cu", "Cu", "Cu", "Cu", "Cu", "Cu", "Cu", "Cu", "Cu", "Cu", "Cu", "Cu", "Cu", "Cu", "Cu", "Cu", "Cu", "Cu", "Cu", "Cu", "Cu", "Cu", "Cu", "Cu", "Cu", "Cu", "Cu", "Cu", "Cu", "Cu", "Cu", "Cu", "Cu", "Cu", "Cu", "Cu", "Cu", "Cu", "Cu", "Cu", "Cu", "Cu", "Cu", "Cu", "Cu", "Cu", "Cu", "Cu", "Cu", "Cu", "Cu", "Cu", "Cu", "Cu", "Cu", "Cu", "Cu", "Cu", "Cu", "Cu", "Cu", "Cu", "Cu", "Cu", "Cu", "Cu", "Cu", "Cu", "Cu", "Cu", "Cu", "Cu", "Cu", "Cu", "Cu", "Cu", "Cu"], "positions_angstrom": [[2.74, 2.979, 5.5], [2.74, 8.755, 5.5], [2.74, 14.53, 5.5], [2.74, 20.306, 5.5], [1.393, 1.767, 5.837], [1.393, 7.543, 5.837], [1.393, 13.319, 5.837], [1.393, 19.094, 5.837], [1.782, 4.508, 5.894], [1.782, 10.283, 5.894], [1.782, 16.059, 5.894], [1.782, 21.835, 5.894], [2.696, 0.258, 7.429], [2.696, 6.034, 7.429], [2.696, 11.81, 7.429], [2.696, 17.586, 7.429], [0.179, 3.242, 7.424], [0.179, 9.017, 7.424], [0.179, 14.793, 7.424], [0.179, 20.569, 7.424], [3.546, 2.675, 7.278], [3.546, 8.45, 7.278], [3.546, 14.226, 7.278], [3.546, 20.002, 7.278], [4.959, 5.476, 7.501], [4.959, 11.252, 7.501], [4.959, 17.028, 7.501], [4.959, 22.804, 7.501], [1.659, 4.567, 9.017], [1.659, 10.343, 9.017], [1.659, 16.119, 9.017], [1.659, 21.894, 9.017], [1.191, 1.709, 8.992], [1.191, 7.485, 8.992], [1.191, 13.261, 8.992], [1.191, 19.037, 8.992], [2.867, 2.889, 9.463], [2.867, 8.665, 9.463], [2.867, 14.441, 9.463], [2.867, 20.216, 9.463], [5.61, 0.015, 9.402], [5.61, 5.791, 9.402], [5.61, 11.566, 9.402], [5.61, 17.342, 9.402], [3.99, 1.208, 9.883], [3.99, 6.984, 9.883], [3.99, 12.759, 9.883], [3.99, 18.535, 9.883], [4.49, 4.072, 9.923], [4.49, 9.847, 9.923], [4.49, 15.623, 9.923], [4.49, 21.399, 9.923], [2.88, 5.53, 11.47], [2.88, 11.305, 11.47], [2.88, 17.081, 11.47], [2.88, 22.857, 11.47], [5.61, 2.636, 11.471], [5.61, 8.411, 11.471], [5.61, 14.187, 11.471], [5.61, 19.963, 11.471], [2.289, 3.058, 11.447], [2.289, 8.834, 11.447], [2.289, 14.61, 11.447], [2.289, 20.385, 11.447], [0.55, 0.185, 11.461], [0.55, 5.961, 11.461], [0.55, 11.737, 11.461], [0.55, 17.512, 11.461], [4.507, 4.068, 13.063], [4.507, 9.844, 13.063], [4.507, 15.619, 13.063], [4.507, 21.395, 13.063], [3.99, 1.18, 13.063], [3.99, 6.956, 13.063], [3.99, 12.732, 13.063], [3.99, 18.507, 13.063], [0.0, 0.0, 13.481], [0.0, 5.776, 13.481], [0.0, 11.552, 13.481], [0.0, 17.327, 13.481], [2.832, 2.888, 13.481], [2.832, 8.664, 13.481], [2.832, 14.439, 13.481], [2.832, 20.215, 13.481], [1.163, 1.698, 13.908], [1.158, 7.475, 13.906], [1.16, 13.255, 13.906], [1.158, 19.031, 13.905], [1.674, 4.588, 13.89], [1.676, 10.368, 13.886], [1.676, 16.145, 13.89], [1.673, 21.919, 13.886], [2.757, 0.252, 15.489], [2.763, 6.023, 15.495], [2.766, 11.801, 15.492], [2.766, 17.575, 15.495], [0.066, 3.132, 15.497], [0.059, 8.908, 15.497], [0.067, 14.677, 15.499], [0.059, 20.469, 15.486], [3.404, 2.675, 15.524], [3.399, 8.447, 15.508], [3.404, 14.239, 15.51], [3.395, 20.013, 15.514], [5.098, 5.572, 15.524], [5.101, 11.363, 15.508], [5.098, 17.128, 15.517], [5.093, 22.923, 15.522], [1.645, 4.566, 17.012], [1.636, 10.341, 16.997], [1.644, 16.12, 17.011], [1.624, 21.896, 16.996], [1.175, 1.674, 17.058], [1.167, 7.438, 17.059], [1.183, 13.216, 17.06], [1.152, 19.015, 17.055], [2.794, 2.881, 17.587], [2.788, 8.654, 17.564], [2.804, 14.426, 17.566], [2.775, 20.213, 17.561], [0.028, 23.121, 17.516], [0.03, 5.766, 17.52], [0.021, 11.551, 17.501], [0.028, 17.324, 17.506], [4.035, 1.203, 18.106], [4.031, 6.968, 18.053], [4.033, 12.749, 18.016], [4.012, 18.519, 18.033], [4.491, 4.104, 18.046], [4.483, 9.88, 17.982], [4.499, 15.661, 18.032], [4.469, 21.452, 18.023], [3.02, 5.434, 19.634], [2.992, 11.219, 19.587], [3.029, 16.942, 19.632], [3.037, 22.718, 19.654], [5.566, 2.646, 19.626], [5.557, 8.413, 19.561], [5.58, 14.177, 19.6], [5.543, 19.951, 19.53], [2.12, 3.23, 19.484], [2.119, 8.985, 19.452], [2.165, 14.737, 19.48], [2.12, 20.58, 19.466], [0.72, 0.234, 19.597], [0.704, 5.971, 19.62], [0.677, 11.73, 19.594], [0.733, 17.571, 19.572], [4.542, 4.166, 21.158], [4.463, 9.918, 21.092], [4.757, 15.675, 21.233], [4.632, 21.423, 21.142], [4.395, 1.14, 21.481], [4.387, 7.002, 21.291], [4.31, 12.711, 21.213], [4.211, 18.434, 21.183], [5.784, 22.917, 21.431], [5.722, 5.662, 21.468], [5.67, 11.392, 21.425], [5.739, 17.3, 21.417], [2.626, 5.954, 23.332], [0.666, 4.647, 23.685], [4.027, 3.851, 23.122], [3.423, 9.607, 22.813], [1.438, 8.134, 23.356], [4.632, 7.47, 23.225], [1.996, 11.431, 23.432], [5.658, 10.115, 23.66], [2.738, 14.836, 23.36], [0.75, 13.515, 23.443], [4.034, 12.769, 23.185], [3.622, 18.262, 23.115], [1.587, 16.951, 23.526], [5.048, 15.549, 23.275], [2.328, 20.364, 23.366], [0.314, 19.105, 23.508], [3.238, 23.52, 23.146], [1.161, 22.466, 23.644], [4.62, 21.175, 23.23], [1.92, 25.666, 23.362], [5.341, 24.812, 23.333], [4.46, 5.447, 25.083], [2.42, 4.213, 25.198], [0.117, 3.103, 25.282], [5.255, 8.569, 25.298], [3.104, 7.599, 25.165], [0.954, 6.506, 25.165], [3.863, 10.898, 25.104], [1.802, 9.721, 25.204], [4.658, 14.144, 25.195], [2.53, 13.08, 25.187], [0.342, 11.966, 25.23], [5.472, 17.43, 25.159], [3.36, 16.384, 25.152], [1.14, 15.255, 25.203], [4.169, 19.66, 25.154], [2.044, 18.6, 25.202], [4.978, 23.01, 25.127], [2.91, 21.873, 25.19], [0.643, 20.783, 25.247], [3.649, 25.172, 25.13], [1.5, 24.133, 25.228], [2.694, 5.912, 27.029], [0.536, 4.811, 27.029], [4.043, 3.711, 27.029], [3.504, 9.212, 27.029], [1.346, 8.112, 27.029], [4.852, 7.012, 27.029], [2.155, 11.412, 27.029], [5.662, 10.312, 27.029], [2.964, 14.713, 27.029], [0.806, 13.612, 27.029], [4.313, 12.512, 27.029], [3.773, 18.013, 27.029], [1.615, 16.913, 27.029], [5.122, 15.813, 27.029], [2.425, 20.213, 27.029], [0.267, 19.113, 27.029], [3.234, 23.514, 27.029], [1.076, 22.414, 27.029], [4.582, 21.314, 27.029], [1.885, 25.714, 27.029], [5.392, 24.614, 27.029], [4.448, 5.361, 28.809], [2.29, 4.261, 28.809], [0.132, 3.161, 28.809], [5.257, 8.662, 28.809], [3.099, 7.562, 28.809], [0.941, 6.462, 28.809], [3.908, 10.862, 28.809], [1.75, 9.762, 28.809], [4.718, 14.162, 28.809], [2.56, 13.062, 28.809], [0.402, 11.962, 28.809], [5.527, 17.463, 28.809], [3.369, 16.363, 28.809], [1.211, 15.263, 28.809], [4.178, 19.663, 28.809], [2.02, 18.563, 28.809], [4.987, 22.964, 28.809], [2.829, 21.864, 28.809], [0.671, 20.763, 28.809], [3.638, 25.164, 28.809], [1.481, 24.064, 28.809]]}, "structure_relaxed_by_DFT": {"cell_angstrom": [[5.665, 0.0, 0.0], [0.0, 23.103, 0.0], [0.0, 0.0, 34.309]], "elements": ["Sc", "Sc", "Sc", "Sc", "O", "O", "O", "O", "O", "O", "O", "O", "La", "La", "La", "La", "La", "La", "La", "La", "O", "O", "O", "O", "O", "O", "O", "O", "O", "O", "O", "O", "O", "O", "O", "O", "Sc", "Sc", "Sc", "Sc", "Sc", "Sc", "Sc", "Sc", "O", "O", "O", "O", "O", "O", "O", "O", "La", "La", "La", "La", "La", "La", "La", "La", "O", "O", "O", "O", "O", "O", "O", "O", "O", "O", "O", "O", "O", "O", "O", "O", "Sc", "Sc", "Sc", "Sc", "Sc", "Sc", "Sc", "Sc", "O", "O", "O", "O", "O", "O", "O", "O", "La", "La", "La", "La", "La", "La", "La", "La", "O", "O", "O", "O", "O", "O", "O", "O", "O", "O", "O", "O", "O", "O", "O", "O", "Sc", "Sc", "Sc", "Sc", "Sc", "Sc", "Sc", "Sc", "O", "O", "O", "O", "O", "O", "O", "O", "La", "La", "La", "La", "La", "La", "La", "La", "O", "O", "O", "O", "O", "O", "O", "O", "O", "O", "O", "O", "O", "O", "O", "O", "Sc", "Sc", "Sc", "Sc", "Cu", "Cu", "Cu", "Cu", "Cu", "Cu", "Cu", "Cu", "Cu", "Cu", "Cu", "Cu", "Cu", "Cu", "Cu", "Cu", "Cu", "Cu", "Cu", "Cu", "Cu", "Cu", "Cu", "Cu", "Cu", "Cu", "Cu", "Cu", "Cu", "Cu", "Cu", "Cu", "Cu", "Cu", "Cu", "Cu", "Cu", "Cu", "Cu", "Cu", "Cu", "Cu", "Cu", "Cu", "Cu", "Cu", "Cu", "Cu", "Cu", "Cu", "Cu", "Cu", "Cu", "Cu", "Cu", "Cu", "Cu", "Cu", "Cu", "Cu", "Cu", "Cu", "Cu", "Cu", "Cu", "Cu", "Cu", "Cu", "Cu", "Cu", "Cu", "Cu", "Cu", "Cu", "Cu", "Cu", "Cu", "Cu", "Cu", "Cu", "Cu", "Cu", "Cu", "Cu"], "positions_angstrom": [[2.74, 2.979, 5.5], [2.74, 8.755, 5.5], [2.74, 14.53, 5.5], [2.74, 20.306, 5.5], [1.393, 1.767, 5.837], [1.393, 7.543, 5.837], [1.393, 13.319, 5.837], [1.393, 19.094, 5.837], [1.782, 4.508, 5.894], [1.782, 10.283, 5.894], [1.782, 16.059, 5.894], [1.782, 21.835, 5.894], [2.696, 0.258, 7.429], [2.696, 6.034, 7.429], [2.696, 11.81, 7.429], [2.696, 17.586, 7.429], [0.179, 3.242, 7.424], [0.179, 9.017, 7.424], [0.179, 14.793, 7.424], [0.179, 20.569, 7.424], [3.546, 2.675, 7.278], [3.546, 8.45, 7.278], [3.546, 14.226, 7.278], [3.546, 20.002, 7.278], [4.959, 5.476, 7.501], [4.959, 11.252, 7.501], [4.959, 17.028, 7.501], [4.959, 22.804, 7.501], [1.659, 4.567, 9.017], [1.659, 10.343, 9.017], [1.659, 16.119, 9.017], [1.659, 21.894, 9.017], [1.191, 1.709, 8.992], [1.191, 7.485, 8.992], [1.191, 13.261, 8.992], [1.191, 19.037, 8.992], [2.867, 2.889, 9.463], [2.867, 8.665, 9.463], [2.867, 14.441, 9.463], [2.867, 20.216, 9.463], [5.61, 0.015, 9.402], [5.61, 5.791, 9.402], [5.61, 11.566, 9.402], [5.61, 17.342, 9.402], [3.99, 1.208, 9.883], [3.99, 6.984, 9.883], [3.99, 12.759, 9.883], [3.99, 18.535, 9.883], [4.49, 4.072, 9.923], [4.49, 9.847, 9.923], [4.49, 15.623, 9.923], [4.49, 21.399, 9.923], [2.88, 5.53, 11.47], [2.88, 11.305, 11.47], [2.88, 17.081, 11.47], [2.88, 22.857, 11.47], [5.61, 2.636, 11.471], [5.61, 8.411, 11.471], [5.61, 14.187, 11.471], [5.61, 19.963, 11.471], [2.289, 3.058, 11.447], [2.289, 8.834, 11.447], [2.289, 14.61, 11.447], [2.289, 20.385, 11.447], [0.55, 0.185, 11.461], [0.55, 5.961, 11.461], [0.55, 11.737, 11.461], [0.55, 17.512, 11.461], [4.507, 4.068, 13.063], [4.507, 9.844, 13.063], [4.507, 15.619, 13.063], [4.507, 21.395, 13.063], [3.99, 1.18, 13.063], [3.99, 6.956, 13.063], [3.99, 12.732, 13.063], [3.99, 18.507, 13.063], [0.0, 0.0, 13.481], [0.0, 5.776, 13.481], [0.0, 11.552, 13.481], [0.0, 17.327, 13.481], [2.832, 2.888, 13.481], [2.832, 8.664, 13.481], [2.832, 14.439, 13.481], [2.832, 20.215, 13.481], [1.163, 1.707, 13.905], [1.159, 7.482, 13.904], [1.161, 13.26, 13.905], [1.16, 19.037, 13.904], [1.672, 4.593, 13.891], [1.673, 10.371, 13.886], [1.673, 16.148, 13.889], [1.67, 21.923, 13.889], [2.766, 0.258, 15.486], [2.771, 6.029, 15.492], [2.773, 11.804, 15.486], [2.774, 17.578, 15.488], [0.058, 3.141, 15.492], [0.053, 8.912, 15.489], [0.06, 14.685, 15.49], [0.054, 20.475, 15.481], [3.392, 2.704, 15.525], [3.386, 8.474, 15.512], [3.391, 14.267, 15.511], [3.385, 20.038, 15.516], [5.111, 5.602, 15.528], [5.112, 11.386, 15.512], [5.111, 17.156, 15.52], [5.106, 22.948, 15.525], [1.663, 4.595, 17.047], [1.655, 10.369, 17.028], [1.659, 16.141, 17.037], [1.643, 21.922, 17.027], [1.16, 1.7, 17.088], [1.148, 7.469, 17.095], [1.165, 13.244, 17.098], [1.142, 19.037, 17.085], [2.791, 2.884, 17.581], [2.785, 8.657, 17.565], [2.802, 14.431, 17.558], [2.778, 20.211, 17.556], [0.033, 23.126, 17.51], [0.032, 5.777, 17.519], [0.024, 11.554, 17.496], [0.036, 17.331, 17.5], [4.019, 1.19, 18.079], [4.016, 6.957, 18.034], [4.023, 12.741, 17.991], [4.008, 18.51, 18.022], [4.494, 4.096, 18.028], [4.482, 9.878, 17.975], [4.501, 15.656, 18.008], [4.474, 21.444, 18.002], [3.01, 5.442, 19.611], [2.984, 11.233, 19.561], [3.037, 16.94, 19.611], [3.028, 22.73, 19.614], [5.57, 2.652, 19.609], [5.562, 8.429, 19.551], [5.592, 14.182, 19.568], [5.552, 19.952, 19.522], [2.117, 3.217, 19.488], [2.117, 8.984, 19.46], [2.174, 14.732, 19.486], [2.114, 20.583, 19.466], [0.705, 0.234, 19.589], [0.69, 5.969, 19.618], [0.663, 11.722, 19.589], [0.734, 17.557, 19.564], [4.508, 4.183, 21.149], [4.428, 9.943, 21.106], [4.734, 15.673, 21.223], [4.589, 21.432, 21.141], [4.393, 1.154, 21.505], [4.366, 7.027, 21.275], [4.302, 12.747, 21.195], [4.232, 18.448, 21.187], [5.775, 22.907, 21.412], [5.708, 5.679, 21.46], [5.657, 11.418, 21.416], [5.748, 17.282, 21.4], [2.643, 5.931, 23.312], [0.704, 4.593, 23.598], [4.03, 3.842, 23.074], [3.377, 9.625, 22.78], [1.448, 8.084, 23.314], [4.603, 7.511, 23.17], [1.972, 11.445, 23.387], [5.682, 10.038, 23.562], [2.708, 14.842, 23.276], [0.734, 13.524, 23.397], [4.003, 12.795, 23.134], [3.622, 18.273, 23.076], [1.591, 16.96, 23.48], [5.029, 15.543, 23.237], [2.316, 20.34, 23.304], [0.304, 19.11, 23.454], [3.251, 23.539, 23.132], [1.183, 22.441, 23.583], [4.6, 21.173, 23.183], [1.952, 25.656, 23.319], [5.377, 24.811, 23.301], [4.476, 5.422, 25.012], [2.424, 4.196, 25.148], [0.107, 3.12, 25.23], [5.252, 8.568, 25.243], [3.105, 7.572, 25.119], [0.952, 6.473, 25.093], [3.874, 10.881, 25.017], [1.811, 9.703, 25.128], [4.653, 14.135, 25.136], [2.52, 13.075, 25.125], [0.329, 11.943, 25.148], [5.462, 17.434, 25.091], [3.361, 16.364, 25.085], [1.138, 15.254, 25.139], [4.165, 19.658, 25.095], [2.039, 18.594, 25.142], [4.978, 22.996, 25.057], [2.911, 21.854, 25.13], [0.639, 20.778, 25.183], [3.657, 25.154, 25.076], [1.496, 24.12, 25.153], [2.692, 5.902, 26.952], [0.534, 4.802, 26.952], [4.041, 3.702, 26.952], [3.502, 9.203, 26.952], [1.344, 8.102, 26.952], [4.85, 7.002, 26.952], [2.153, 11.403, 26.952], [5.66, 10.303, 26.952], [2.962, 14.703, 26.952], [0.804, 13.603, 26.952], [4.311, 12.503, 26.952], [3.771, 18.004, 26.952], [1.614, 16.904, 26.952], [5.12, 15.804, 26.952], [2.423, 20.204, 26.952], [0.265, 19.104, 26.952], [3.232, 23.504, 26.952], [1.074, 22.404, 26.952], [4.581, 21.304, 26.952], [1.883, 25.705, 26.952], [5.39, 24.605, 26.952], [4.446, 5.352, 28.733], [2.288, 4.252, 28.733], [0.13, 3.152, 28.733], [5.255, 8.652, 28.733], [3.097, 7.552, 28.733], [0.939, 6.452, 28.733], [3.906, 10.853, 28.733], [1.748, 9.753, 28.733], [4.716, 14.153, 28.733], [2.558, 13.053, 28.733], [0.4, 11.953, 28.733], [5.525, 17.454, 28.733], [3.367, 16.354, 28.733], [1.209, 15.253, 28.733], [4.176, 19.654, 28.733], [2.018, 18.554, 28.733], [4.985, 22.954, 28.733], [2.827, 21.854, 28.733], [0.669, 20.754, 28.733], [3.637, 25.155, 28.733], [1.479, 24.054, 28.733]]}, "notes_on_the_results": {"warnings": ["The film wasn't laid on the reconstruction whose surface energy is given, but on a costlier one. On the lower one its height, its structure and any barrier could differ a good deal."], "why_null": "Values of work_of_adhesion_J_per_m2, work_to_part_J_per_m2, work_to_part_before_sides_relax_J_per_m2, work_to_part_by_PET_MAD_J_per_m2, given_back_as_sides_relax_J_per_m2, contact_angle_degrees, electron_barrier_with_HSE06_edges_eV and barrier_range_over_the_middle_atoms_eV that aren't known to be sound are left out."}, "run_times": ["search of a film's placings with PET-MAD (244 atoms): 247 s on 16 vCPUs (AMD EPYC).", "r²SCAN+rVV10 relaxation of a slab (244 atoms): 539 s on 60 vCPUs (AMD EPYC).", "r²SCAN+rVV10 relaxation of a slab, 4 runs (84 to 160 atoms): 70 to 2,971 s each on 16 vCPUs (AMD EPYC, Intel Xeon).", "r²SCAN+rVV10 levels of a slab (244 atoms): 245 s on 60 vCPUs (Intel Xeon)."]}